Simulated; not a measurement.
{"formula": "Pb4Ga4GeS12", "space_group": "P-42_1c", "property": "relaxed structure and ground state", "method": {"name": "PBE0", "program": "dft", "in_general": "The crystal is relaxed with density functional theory in a plane-wave PAW code, using PBE0, a hybrid functional with a quarter of exact exchange, with spin. DFT starts from a learned potential's guess (PET-MAD or PET-OMat) where that lies near the starting structure, and from the starting structure too where the guess goes far. A few collinear magnetic orders are tried wherever a moment survives, and the relaxation keeps the starting symmetry unless such an order lowers it. All this is at 0 K, for perfectly ordered crystals, without zero-point energy, spin–orbit coupling, a Hubbard U or long-range dispersion forces. Here r²SCAN relaxes each crystal first and searches its magnetic orders. PBE0 then relaxes it again on a coarser k-mesh, and its energy is corrected to the usual mesh by the change that r²SCAN shows between the two. In HSE06, where we tested it, that leaves an error of about 2 meV per atom in an insulator, and up to 20 in a metal. Where both functionals give a crystal no moments and a gap of over 0.15 eV, and r²SCAN shows that the coarser mesh displaces its structure, that is corrected in the same way.", "caveats": ["PBE0 is meant for wide gaps. In our tests, those that it put under 5 eV were 0.5 eV too wide on average, though ZnO's and AgCl's were a little too narrow.", "Spin–orbit coupling, which is left out, may narrow this gap. In our tests on 186 insulators with lead, pooled over methods from PBE and r²SCAN to hybrids and G₀W₀, it took 0.3 eV off the gap in the median, and up to 1.4."]}, "values": {"volume_Å3_per_atom": 24.53, "density_g_per_cm3": 5.05, "formation_energy_eV_per_atom": -0.695, "band_gap_eV": 3.88, "least_direct_gap_eV": 3.99, "magnetic_order": "none"}, "structure": {"cell": {"a": 12.835, "c": 6.254}, "sites": [["Pb", "8e", 0.0053, 0.3172, 0.4004], ["Ga", "8e", 0.148, 0.7643, 0.96], ["Ge", "2a", 0, 0, 0], ["S", "8e", 0.0199, 0.6407, 0.9672], ["S", "8e", 0.0916, 0.0982, 0.224], ["S", "8e", 0.1888, 0.7928, 0.3116]], "relaxed_in": "PBE0", "starting_structure": "a measured one from the Crystallography Open Database", "before_relaxation": {"space_group": "P-42_1c", "cell": {"a": 12.673, "c": 6.128}, "sites": [["Pb", "8e", 0.0106, 0.3139, 0.4118], ["Ga", "8e", 0.1482, 0.7645, 0.9509], ["Ge", "2a", 0, 0, 0], ["S", "8e", 0.0176, 0.6401, 0.9641], ["S", "8e", 0.0933, 0.0957, 0.2388], ["S", "8e", 0.1912, 0.797, 0.3044]]}}, "measured": ["Measured at an unlisted temperature: a = 12.673 Å and c = 6.128 Å (Chen et al., Inorganic Chemistry, 2013; COD 4335589). The relaxed volume is 4.7% larger. In the measured cell, the relaxed fractional coordinates put every atom within 0.11 Å of its measured place."], "notes_on_the_results": {"notes": ["Relaxed Pb₄Ga₄GeS₁₂: space group P-42_1c, 42 atoms in the primitive cell, 24.53 Å³ per atom, 5.05 g/cm³", "Neighbours: Pb has 5 S at 2.78 to 3.22 Å [2 more S at 3.56 to 3.60 Å]. Ga has 4 S (1 at 2.27, 1 at 2.28 and 2 at 2.29 Å) [GaS₄ tetrahedron, angles 105 to 115°]. Ge has 4 S at 2.22 Å [GeS₄ tetrahedron, angles 102 to 113°]. S1 has 1 Ga at 2.28 Å and 3 Pb (1 at 2.78, 1 at 2.84 and 1 at 3.16 Å). S2 has 1 Ge at 2.22 Å, 1 Ga at 2.27 Å (Ge–S–Ga 106°) and 1 Pb at 3.22 Å. S3 has 2 Ga at 2.29 Å (111° apart) and 1 Pb at 2.92 Å. The shortest Pb–Ga distance is 3.51 Å, Ga–Ge 3.58 Å and Ga–Ga 3.77 Å.", "Formation energy: −0.695 eV per atom, from fcc Pb (space group Fm-3m), α-Ga (space group Cmce), Ge (space group Fd-3m) and orthorhombic S₈ (space group Fddd).", "Magnetism: no moments.", "r²SCAN had relaxed the crystal to 24.15 Å³ per atom.", "Band gap (PBE0): 3.88 eV, indirect, from Γ to A. The least direct gap is 3.99 eV, at A. Spin–orbit coupling, which is left out, may narrow this gap. In our tests on 186 insulators with lead, pooled over methods from PBE and r²SCAN to hybrids and G₀W₀, it took 0.3 eV off the gap in the median, and up to 1.4. On this structure r²SCAN's gap is 2.77 eV, from M to A, and its least direct gap is 2.88 eV. PBE0 is meant for wide gaps. In our tests, those that it put under 5 eV were 0.5 eV too wide on average, though ZnO's and AgCl's were a little too narrow."]}, "run_times": {"this_calculation": ["The learned potential PET-MAD, first guess at the structure, which DFT may not use (42 atoms): 26 s on 4 vCPUs (AMD EPYC).", "r²SCAN single point, 3 runs (42 atoms): from 17 s to 20 s (both of those: 54 k-points) on 16 vCPUs (AMD EPYC), summing to 55 s.", "r²SCAN single point (42 atoms, 6 k-points): 26 s on 4 vCPUs (AMD EPYC).", "r²SCAN relaxation (42 atoms, 12 k-points, 5 steps): 40 s on 16 vCPUs (AMD EPYC).", "PBE0 relaxation (42 atoms, 6 k-points, 6 steps): 2.8 min on 32 vCPUs (AMD EPYC).", "r²SCAN single point with band energies, 3 runs (42 atoms, 8 k-points): from 14 s (bands at 9 k-points) to 51 s (bands at 35 k-points) on 16 vCPUs (AMD EPYC), summing to 95 s.", "PBE0 single point with band energies (42 atoms, 6 k-points, bands at 2 k-points): 38 s on 32 vCPUs (AMD EPYC).", "Together these used 2.7 vCPU-hours."]}}